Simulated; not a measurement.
{"formula": "AgV4Se8", "space_group": "F-43m", "property": "magnetic ground state among collinear orders", "method": {"name": "r²SCAN", "program": "dft", "known_error": "On metals of V to Ni other than oxides and halides in our tests, it told rightly whether a magnet has a net moment or is an antiferromagnet in 82 of 96, made strong magnets' net moments 14% too large on average, and gave moments to 13 of 22 that have no magnetic order. Its competing phases and elements may have used any of our builds. Put on one zero, their energies agreed within 0.13 meV per atom in nine of ten, but about one magnetic run in fifty ended in another state."}, "notes": ["The moments are spins alone, and a site's is that within a sphere whose radius is about 0.4 of its atom's shortest bond.", "A label such as Se1 counts that element's sites, in the structure's order.", "The polarisation is averaged over about 0.1 eV.", "Moments that are too large can reverse the polarisation's sign, as they do in iron.", "In our tests r²SCAN made most magnetic metals' net moments too large, a few by over half. A weak moment can be several times too large, and even a large one may not be real.", "Without a U, r²SCAN can turn an insulating sulfide or selenide with moments into a metal, as r²SCAN did GaV₄S₈ in our tests, though most such metals had no gap in HSE06 either."], "caution": "Some of these results are doubtful; see the notes after them.", "values": {"magnetic_order": "ferromagnetic", "kind_of_order_is_decided_in_this_method": true, "net_moment_μB_per_formula_unit": 6.23, "magnetisation_T": 0.26, "site_moments_μB": {"V": 1.56, "Se1": -0.09, "Se2": -0.13}, "spin_polarisation_at_fermi_level_percent": 31, "list_of_orders": [{"order": "parallel spins", "energy_meV_per_magnetic_atom": 0}, {"order": "spins opposed in none of the V–V pairs at 3.22 Å, half at 4.09 Å and half at 6.35 Å", "energy_meV_per_magnetic_atom": 19.2}, {"order": "spins opposed in none of the V–V pairs at 3.22 Å, 2/3 at 4.09 Å and 2/3 at 6.35 Å", "energy_meV_per_magnetic_atom": 23}, {"order": "spins opposed in 2/3 of the V–V pairs at 3.22 Å, none at 4.09 Å and 2/3 at 6.35 Å", "energy_meV_per_magnetic_atom": 181}]}, "structure": {"cell": {"a": 10.349}, "sites": [["Ag", "4a", 0, 0, 0], ["V", "16e", 0.3898, 0.3898, 0.3898], ["Se", "16e", 0.1404, 0.1404, 0.1404], ["Se", "16e", 0.6269, 0.6269, 0.6269]], "relaxed_in": "r²SCAN", "starting_structure": "a calculated one from the Alexandria database"}, "ground_state": {"method": "r²SCAN", "program": "dft", "energy_above_hull_meV_per_atom": 19}, "notes_on_the_results": {"notes": ["By their coarse meshes of k-points, the list's energies can be several meV off.", "Another structure of this formula, one from Alexandria in space group C2/m, lies 13 meV per atom below the crystal.", "This is the lowest state found from 15 collinear starts. The list's distances and energies, per V, are from rougher runs with fewer k-points, on the structure relaxed from parallel spins. With the two compared states relaxed and with the full k-points, the best other state lies 17.1 meV per V higher. The list leaves out further states, from +205 up.", "It isn't a half-metal: the majority spin has a gap of 0.31 eV, but the Fermi level lies 0.17 eV below it."]}}